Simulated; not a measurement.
{"formula": "Ga2AlTe3", "space_group": "C2/m", "property": "dielectric response", "method": {"name": "r²SCAN perturbation theory for the field, and r²SCAN+rVV10 finite displacements for the vibrations, at 0 K", "program": "dft", "known_error": "In our tests against measurements, in r²SCAN, electronic permittivities of main-group and closed-shell compounds were typically 4% too high (65 crystals), and static ones under 20 were 4% off (85, mostly measured at room temperature)."}, "notes": ["The indices and the reflectance, at normal incidence, hold well below the gap and above the vibrations, and the polarisability is by Clausius and Mossotti's relation. A single permittivity is a mean over directions, and the single index and the reflectance follow from the mean electronic permittivity. The principal indices are listed lowest first, and the birefringence is their spread.", "Tensors have x along a and y in the plane of a and b, and a Born tensor is that of the atom at its site's listed position, with a row for each direction of the field. An element's sites are numbered in the structure's order.", "The listed frequencies are harmonic, at Γ and transverse, with each degenerate set given once. Stability away from Γ wasn't calculated.", "The values leave out spin–orbit coupling.", "The remaining notes are on the crystal's structure and ground state.", "The gap in r²SCAN+rVV10 is typically 20 to 30% too narrow, by our tests."], "values": {"static_permittivity": 9.99, "electronic_permittivity": 8.0, "ionic_permittivity": 1.99, "refractive_index": 2.83, "principal_refractive_indices": [2.566, 2.939, 2.961], "birefringence": 0.395, "reflectance_below_the_gap": 0.228, "electronic_polarisability_Å3_per_formula_unit": 30.9, "static_permittivity_tensor": [[8.07, 0, 2.01], [0, 11.5, 0], [2.01, 0, 10.4]], "electronic_permittivity_tensor": [[7.17, 0, 0.93], [0, 8.77, 0], [0.93, 0, 8.05]], "born_charges_e": [{"site": "Ga1", "mean": 1.72, "tensor": [[1.21, 0, 0.37], [0, 2.15, 0], [0.47, 0, 1.79]]}, {"site": "Ga2", "mean": 1.52, "tensor": [[1.01, 0, 0.73], [0, 2.27, 0], [0.72, 0, 1.27]]}, {"site": "Al", "mean": 1.76, "tensor": [[0.92, 0, 0.54], [0, 2.09, 0], [0.35, 0, 2.26]]}, {"site": "Te1", "mean": -1.66, "tensor": [[-0.87, 0, -0.54], [0, -2.1, 0], [-0.08, 0, -2.01]]}, {"site": "Te2", "mean": -1.57, "tensor": [[-0.96, 0, -0.54], [0, -2.24, 0], [-0.47, 0, -1.51]]}, {"site": "Te3", "mean": -1.76, "tensor": [[-1.31, 0, -0.56], [0, -2.17, 0], [-1.0, 0, -1.79]]}], "infrared_active_frequencies_cm-1": [44, 52, 73, 89, 92, 114, 141, 164, 169, 174, 201, 209, 262, 327, 369], "permittivity_that_each_adds": [0.01, 0.0, 0.01, 0.04, 0.02, 0.05, 0.47, 0.31, 0.16, 0.3, 0.08, 0.09, 0.28, 0.13, 0.05], "other_optical_frequencies_cm-1": [42, 44, 54, 59, 67, 67, 79, 113, 114, 163, 165, 169, 184, 202, 262, 272, 322, 371], "highest_polar_longitudinal_frequency_cm-1": 373}, "structure": {"cell": {"a": 17.788, "b": 4.083, "c": 10.621, "beta": 106.38}, "sites": [["Ga", "4i", 0.0637, 0, 0.081], ["Ga", "4i", 0.2614, 0, 0.6909], ["Al", "4i", 0.3658, 0, 0.5793], ["Te", "4i", 0.0401, 0, 0.3223], ["Te", "4i", 0.3384, 0, 0.3226], ["Te", "4i", 0.345, 0, 0.9446]], "relaxed_in": "r²SCAN+rVV10", "starting_structure": "a calculated one from the Open Quantum Materials Database"}, "ground_state": {"method": "r²SCAN+rVV10", "program": "dft", "energy_above_hull_meV_per_atom": 0, "magnetic_order": "none"}, "notes_on_the_results": {"notes": ["Light that passes straight through the layers has indices of 2.938 and 2.961, which differ by 0.023.", "For a field straight across the layers the static permittivity is 6.93. Of the 1.99 that the ions add to the mean permittivity, 0.47 comes from the vibration at 141 cm⁻¹ (kinetic energy 52% Te and 48% Ga), 0.31 from that at 164 cm⁻¹ (63% Ga and 37% Te) and 0.30 from that at 174 cm⁻¹ (64% Ga and 36% Te). The polar vibrations' mean frequency, weighted by what each adds and taken over inverse squares, is 173 cm⁻¹. That leaves out those under 114 cm⁻¹, which together add only 0.07.", "The lowest optical vibration's kinetic energy is 73% Te and 21% Ga, and the highest one's 74% Al and 22% Ga.", "The structure's symmetry forbids piezoelectricity."]}, "run_times": {"this_property": ["r²SCAN+rVV10 finite-difference Γ-point phonons with their ground state (12 atoms, 60 k-points): 2.5 min on 16 vCPUs (Intel Xeon).", "r²SCAN DFPT permittivity and Born charges with their ground state (12 atoms, 60 k-points, 160-point k-mesh for the density and further k-points of its own for the field's response): 2.8 min on 16 vCPUs (Intel Xeon).", "Together these used 85 vCPU-minutes."]}}